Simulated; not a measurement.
{"formula": "La4Ir", "space_group": "Cmce", "property": "Bader charges", "method": {"name": "r²SCAN, with Bader's analysis of the density", "program": "our DFT code", "known_error": "In our tests on over 100 crystals, our DFT code's and VASP's mean charges of an element differed by 0.01 e in the median, and by about 0.3 e at most, in perchlorates, where our DFT code's match a calculation with all the electrons."}, "notes": ["Sites are numbered by element in the order of the structure's list, and are given only where an element's atoms differ by 0.05 e or more.", "A Bader charge is not an oxidation state: in a salt it's usually smaller, and in an alloy it also counts how the atoms share the space.", "Our own script averages the atoms' charges, and gives any maximum of the density on a bond between two like atoms of a non-metal or metalloid to those atoms.", "Electrons between the atoms, as in an electride, count as an atom's unless the density has a maximum there.", "The values leave out spin–orbit coupling.", "The remaining notes are on the crystal's structure and ground state.", "r²SCAN can give a metal moments that are too large, or that the real one lacks, and can choose the wrong order."], "structure": {"cell": {"a": 8.062, "b": 13.48, "c": 6.639}, "sites": [["La", "8e", 0.25, 0.0887, 0.25], ["La", "8f", 0, 0.1711, 0.74], ["Ir", "4a", 0, 0, 0]], "relaxed_in": "r²SCAN", "starting_structure": "a calculated one from the Alexandria database"}, "values": {"mean_charges_e": {"La": 0.57, "Ir": -2.29}, "charges_of_unlike_sites_e": {"La1": 0.77, "La2": 0.38}, "mean_basin_volumes_Å3": {"La": 36.0, "Ir": 36.4}}, "ground_state": {"method": "r²SCAN", "program": "our DFT code", "energy_above_hull_meV_per_atom": 55, "magnetic_order": "ferromagnetic", "kind_of_order_is_decided_in_this_method": false}, "run_times": {"this_property": ["Our DFT code, r²SCAN single point with Bader charges (10 atoms, 240 k-points, spin-polarised): 37 s on 16 vCPUs (AMD EPYC)."]}}